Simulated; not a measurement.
{"formula": "Ba2RhInN", "space_group": "P4/mmm", "property": "orbital make-up of the electronic states", "method": {"name": "r²SCAN+rVV10, with Löwdin's projections of the states", "program": "our DFT code", "known_error": "In our tests on 61 crystals, our DFT code and VASP agreed within 0.05 eV on a centre and 1 point on a share nine times in ten, but another choice of orbitals often changes a share by 10 to 60% of itself, and typically moves a centre by 0.1 eV, or by 0.3 for an early metal's d and 0.7 for a metal's p."}, "notes": ["Our DFT code projects the states on free atoms' orbitals, made orthogonal by Löwdin's method, and our own script averages over energy, so counts and shares are approximate.", "A shell's centre is the mean energy of the middle 80% of its filled states, over all its element's atoms, and its marks are the means around their 10% and 90% points. Its count includes its share of the bonds, so a formally empty shell has one too.", "What a shell has below the lowest energy that is counted, as in the 2s bands of N, O and F, is left out, so its count can be short.", "Energies are from the Fermi level, and states are counted down to −12 eV, or −17 for Ba 5p and In 5s. A shell may have gaps between its marks, so its centre is a mean and needn't be a level. Weight in a distant band can pull a mark far out, and the centre too.", "Densities of states are of both spins, and are converged to about 5%, except beside narrow peaks and in dips. Those at the Fermi level are averaged over about 0.1 eV, so beside a steep edge they take in its tail.", "The rest of the states lies in shells that aren't named, such as most elements' outer s, or in no orbital, as between the atoms. Most metals' empty p shells aren't projected on, so their neighbours' counts and shares take in part of that weight.", "The empty d shell of Ba is projected on for the shares, and not for the counts.", "The d shell of Ba is wide enough to take in part of the neighbours' states, so its weight at the Fermi level can be too high.", "These states are calculated without spin–orbit coupling, which would split Ba 5p and In 5p."], "caution": "The crystal's structure or ground state is in some doubt; see the notes after the results.", "structure": {"cell": {"a": 5.918, "c": 3.77}, "sites": [["Ba", "2e", 0, 0.5, 0.5], ["Rh", "1a", 0, 0, 0], ["In", "1c", 0.5, 0.5, 0], ["N", "1b", 0, 0, 0.5]], "relaxed_in": "r²SCAN+rVV10", "starting_structure": "a calculated one from the Alexandria database"}, "values": {"filled_shells": {"Ba 5p": {"electrons_per_atom": 5.9, "centre_eV": -13.55, "lower_mark_eV": -14.2, "upper_mark_eV": -13.0}, "Rh 4d": {"electrons_per_atom": 8.0, "centre_eV": -2.53, "lower_mark_eV": -5.2, "upper_mark_eV": -1.3}, "In 5s": {"electrons_per_atom": 1.7, "centre_eV": -5.18, "lower_mark_eV": -6.2, "upper_mark_eV": -3.8}, "In 5p": {"electrons_per_atom": 2.4, "centre_eV": -1.03, "lower_mark_eV": -2.5, "upper_mark_eV": -0.2}, "N 2p": {"electrons_per_atom": 4.2, "centre_eV": -4.0, "lower_mark_eV": -6.3, "upper_mark_eV": -1.4}}, "states_at_the_fermi_level_per_eV_per_atom": 0.59, "mean_states_per_eV_per_atom_in_ranges_from_the_fermi_level": {"−1.5 to 0 eV": 0.52, "−0.3 to 0 eV": 0.53, "0 to 0.3 eV": 0.58, "0 to 1.5 eV": 0.62}, "shares_at_the_fermi_level_percent": {"In 5p": 33, "Ba 5d": 27, "Rh 4d": 20, "N 2p": 10, "In 5s": 2, "the rest": 8}, "states_at_the_fermi_level_per_eV_per_atom_of_its_element": {"Ba 5d": 0.41, "Rh 4d": 0.59, "In 5s": 0.058, "In 5p": 0.98, "N 2p": 0.29}}, "ground_state": {"method": "r²SCAN+rVV10", "program": "our DFT code", "energy_above_hull_meV_per_atom": 106, "magnetic_order": "antiferromagnetic"}, "notes_on_the_results": {"notes": ["Within 1.5 eV of the Fermi level the density of states, per eV and atom and averaged over about 0.1 eV, is highest (0.79) at +1.20 eV. Within 1.5 eV of the Fermi level it is lowest (0.36) at −1.35 eV.", "The remaining notes are on the crystal's structure and ground state.", "Only some starts reach its moments, and DFT often gives such a metal moments that the real one lacks, so this one's may not be real."]}, "run_times": {"this_property": ["Our DFT code, r²SCAN+rVV10 single point with density of states, 8 runs (10 atoms, 11×11×11 k-mesh for the density of states, spin-polarised): from 55 s (6×6×6 k-mesh) to 1.8 min (9×9×9 k-mesh) on 16 vCPUs (AMD EPYC), summing to 11 min.", "Of these, the runs added for the analysis of the shells (methods run: r²SCAN+rVV10) used 93 vCPU-minutes.", "Of these, the runs added for the analysis of the Fermi level (methods run: r²SCAN+rVV10) used 82 vCPU-minutes.", "A calculation may also rest on runs that weren't added for it."]}}